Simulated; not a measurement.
{"material": "amorphous SiO₂/largely crystalline HfO₂ with an oxide layer of 75% Ca and 25% V", "family": "dipole layers between amorphous silica and largely crystalline hafnia", "design": {"dopant": "Ca", "codopant": "V", "share": 25}, "added_cations_1e14_per_cm2": {"Ca": 5.44, "V": 1.81}, "method": "Learned potentials made this structure. NEP89 quenched the two films, and PET-MAD relaxed them, and then, with every mass set to 25 u, melted the middle of the stack at 5000 K, held it at 3200 K for 4.5 ps, cooled it to 1400 K in 9 ps and then to 100 K, and relaxed it. r²SCAN at 500 eV (PAW, Γ point, dipole correction) then relaxed it for up to 12 steps, towards 0.12 eV/Å. Atoms tagged 0 stayed where the potentials put them, and those tagged 2 moved as one body. The undoped stacks' and crystalline oxides' values were calculated beforehand in the DFT code, with the same PAW files. A threshold shift is the vacuum step of a blank, which is the same stack with a layer of HfO₂, less this stack's.", "check_against_measurements": "This method missed its check: for six elements, differences between mean shifts were 0.32 V off, where 0.25 was allowed and predicting no change gives 0.44. That supports a large change's direction, and not its size. The other quantities are unchecked. No measured shift was compared for Ca. No measured shift was compared for V.", "limits": "There is no silicon channel, gate metal or fixed charge, and the layer was put at the interface by hand. The potentials have no explicit long-range electrostatics. PET-MAD's energies favour large dipoles more than r²SCAN's do, so it probably exaggerates differences between layers. The slab's free faces can set its gap. The melt's height is fixed by an assumed volume for each oxide, which the added thickness mostly repeats.", "note": "This is one small glass. Its step scatters from glass to glass by 0.6 to 1.2 V, depending on the layer, so only the mean of many is a prediction. A state's shares are as the DFT code divides it among the atoms, and another division would give other shares.", "zero_of_the_shifts": "The blank only adds HfO₂ to HfO₂, which should shift nothing, yet its vacuum step lies 0.26 ± 0.05 V from that of the stack with no layer, for an unknown cause. So the zero of these shifts is unsure by about that much, and those from the blank were mostly more negative than the measured ones.", "threshold_shift_of_all_cells_V": {"mean": -0.585, "standard_error": 0.078, "cells": 127, "mean_from_the_stack_with_no_layer": -0.326}, "r2SCAN": {"vacuum_step_hafnia_less_silica_eV": -1.614, "slab_gap_eV": 1.736, "highest_filled_state_shares": {"O": 0.94, "Si": 0.04, "Hf": 0.0, "Ca": 0.02, "V": 0.0}, "lowest_empty_state_shares": {"O": 0.28, "Si": 0.0, "Hf": 0.03, "Ca": 0.01, "V": 0.69}, "threshold_shift_V": -0.076, "largest_force_left_eV_per_angstrom": 0.106, "dopants": {"Ca": {"effective_coordination_number": 4.42, "oxygen_bond_angstrom": 2.354, "share_of_its_oxygens_on_Si": 0.57, "share_of_its_oxygens_on_Hf": 0.48}, "V": {"effective_coordination_number": 3.76, "oxygen_bond_angstrom": 1.732, "share_of_its_oxygens_on_Si": 0.12, "share_of_its_oxygens_on_Hf": 0.62}}, "Si_O_Si_bridges": 43, "oxygens_on_one_Si": 10, "O_O_bonds": 0}, "structure_from_the_learned_potentials": {"cell_angstrom": [10.5, 10.5, 29.0], "elements": "O O O O O O O O O Si O O Si Si O Si Si Si O O O O O O O Si O O O O O Si O O O O O O O O O O Si Si Si O Si O O O Si O O O Si Si O O Si Si Si O Si O Si Si O O Si O Si Si O Hf O O O O O O O Hf Hf O O O Hf Hf O Hf O O O Hf Hf O Hf O O O Hf O O O O O O Hf O O O O Hf O O Hf O Hf Hf O O O O Hf O Hf O O O O O Hf O Hf Hf O Hf Hf O Hf O Hf O O O Ca O O O O Ca Ca O O Ca Ca O V Ca O V O O", "tags": "1001000100101011101011011101100011011110001100100000001011101111101100002221211212211121211222111111121212112122211111221221121112222212212221221111111111111111111", "positions_angstrom": [[9.624, 5.87, 12.46], [7.977, 2.748, 6.895], [0.426, 9.484, 7.478], [2.856, 8.871, 12.865], [2.584, 2.646, 5.768], [4.185, 0.449, 6.229], [9.515, 9.741, 5.291], [1.695, 5.702, 9.928], [2.039, 4.202, 7.794], [7.746, 1.691, 8.091], [0.32, 9.722, 13.668], [6.371, 1.012, 7.634], [3.0, 2.062, 9.134], [0.568, 9.525, 5.851], [5.305, 4.275, 13.431], [5.082, 4.456, 9.329], [0.508, 5.379, 14.903], [9.56, 9.828, 8.265], [6.987, 8.696, 9.96], [1.297, 8.131, 5.354], [8.493, 6.159, 10.132], [5.755, 0.384, 10.264], [8.597, 4.931, 5.654], [8.532, 8.093, 11.92], [7.546, 2.133, 9.671], [2.772, 1.657, 11.445], [0.085, 3.268, 6.266], [6.942, 5.997, 12.283], [5.082, 4.646, 10.94], [8.351, 9.051, 7.51], [9.152, 0.88, 8.095], [5.559, 10.349, 6.887], [3.776, 2.392, 12.465], [1.233, 6.579, 14.108], [2.138, 6.81, 7.53], [3.374, 0.836, 10.179], [9.562, 9.362, 9.813], [6.418, 2.163, 12.172], [2.083, 2.776, 10.403], [9.245, 4.48, 8.238], [2.243, 1.184, 7.92], [7.773, 6.522, 7.605], [8.372, 6.436, 11.7], [4.379, 8.398, 12.346], [9.147, 3.828, 6.729], [1.614, 5.299, 5.471], [5.218, 2.644, 13.21], [8.038, 7.598, 5.268], [1.598, 0.23, 5.518], [6.657, 4.666, 8.865], [1.607, 3.85, 6.276], [4.051, 5.562, 8.788], [10.165, 6.702, 6.634], [6.602, 9.758, 5.747], [6.917, 1.268, 10.915], [1.216, 6.734, 6.194], [1.769, 0.77, 12.295], [5.496, 9.187, 13.145], [5.51, 9.369, 9.732], [2.69, 1.112, 6.351], [5.415, 5.46, 12.302], [4.429, 6.729, 12.571], [8.265, 9.23, 10.788], [4.46, 8.607, 10.702], [1.887, 10.071, 13.389], [8.066, 5.465, 8.785], [4.361, 2.994, 8.917], [8.017, 0.183, 11.483], [8.619, 6.443, 6.232], [5.19, 9.317, 8.119], [2.451, 5.576, 8.542], [8.099, 9.102, 5.898], [5.611, 3.884, 21.914], [4.141, 7.384, 23.302], [2.845, 2.137, 23.677], [9.127, 6.932, 17.708], [5.288, 9.134, 23.727], [6.924, 3.787, 18.118], [6.937, 5.647, 19.94], [8.14, 3.885, 21.724], [7.01, 2.09, 20.082], [6.727, 5.634, 22.205], [1.477, 2.137, 22.202], [1.76, 2.067, 20.05], [9.483, 5.625, 19.809], [1.426, 7.38, 18.265], [1.478, 9.136, 22.2], [0.031, 0.199, 15.544], [0.039, 2.134, 23.728], [3.121, 0.472, 19.553], [9.334, 5.736, 15.222], [2.846, 9.139, 23.674], [2.844, 5.64, 23.676], [4.141, 0.384, 23.304], [8.35, 3.874, 19.559], [4.318, 2.191, 20.044], [3.132, 3.902, 19.651], [8.768, 0.882, 15.072], [1.679, 3.805, 18.263], [4.432, 3.856, 17.989], [8.184, 7.358, 19.623], [2.891, 7.386, 21.717], [7.028, 9.175, 20.11], [5.286, 5.633, 23.727], [1.888, 9.168, 20.037], [8.095, 5.637, 23.681], [6.755, 5.87, 16.393], [5.637, 2.211, 18.537], [0.361, 3.886, 21.915], [0.425, 8.915, 16.389], [0.362, 7.386, 21.914], [0.039, 9.136, 23.727], [9.392, 7.385, 23.307], [4.334, 9.152, 19.226], [9.653, 3.828, 17.876], [5.575, 5.588, 18.233], [0.476, 3.966, 14.19], [0.496, 9.237, 18.389], [4.14, 3.883, 23.305], [8.141, 0.386, 21.723], [9.651, 0.369, 17.932], [8.097, 2.137, 23.682], [8.142, 7.384, 21.723], [0.432, 2.124, 18.347], [1.759, 5.621, 20.03], [6.728, 2.136, 22.207], [4.294, 5.634, 19.891], [6.753, 0.337, 18.2], [9.476, 2.118, 19.797], [2.891, 0.386, 21.718], [5.613, 0.386, 21.915], [9.394, 0.384, 23.306], [0.362, 0.386, 21.911], [1.476, 5.637, 22.201], [3.074, 7.293, 19.508], [5.288, 2.134, 23.732], [6.729, 9.135, 22.204], [8.32, 0.339, 19.592], [5.615, 7.384, 21.914], [9.391, 3.885, 23.309], [8.097, 9.138, 23.68], [0.448, 5.476, 18.354], [2.888, 3.886, 21.721], [0.038, 5.636, 23.73], [1.097, 5.541, 16.401], [9.244, 3.101, 15.484], [8.036, 8.132, 15.359], [1.686, 0.378, 18.132], [6.595, 7.638, 18.256], [5.379, 9.288, 16.632], [3.182, 1.821, 15.926], [9.843, 7.79, 13.801], [3.986, 6.819, 17.698], [9.479, 8.992, 19.676], [6.617, 10.316, 14.684], [2.331, 7.465, 16.053], [0.638, 1.979, 16.274], [8.203, 6.708, 16.209], [1.108, 5.006, 11.84], [4.172, 1.031, 17.804], [5.796, 9.242, 18.198], [5.242, 1.854, 14.606], [2.252, 0.143, 14.864]]}, "structure_after_r2SCAN": {"cell_angstrom": [10.5, 10.5, 29.0], "elements": "O O O O O O O O O Si O O Si Si O Si Si Si O O O O O O O Si O O O O O Si O O O O O O O O O O Si Si Si O Si O O O Si O O O Si Si O O Si Si Si O Si O Si Si O O Si O Si Si O Hf O O O O O O O Hf Hf O O O Hf Hf O Hf O O O Hf Hf O Hf O O O Hf O O O O O O Hf O O O O Hf O O Hf O Hf Hf O O O O Hf O Hf O O O O O Hf O Hf Hf O Hf Hf O Hf O Hf O O O Ca O O O O Ca Ca O O Ca Ca O V Ca O V O O", "tags": "1001000100101011101011011101100011011110001100100000001011101111101100002221211212211121211222111111121212112122211111221221121112222212212221221111111111111111111", "positions_angstrom": [[9.719, 5.621, 12.341], [7.977, 2.748, 6.895], [0.426, 9.484, 7.478], [2.957, 8.539, 12.68], [2.584, 2.646, 5.768], [4.185, 0.449, 6.229], [9.515, 9.741, 5.291], [1.694, 5.671, 9.92], [2.039, 4.202, 7.794], [7.746, 1.691, 8.091], [0.494, 9.379, 13.472], [6.371, 1.012, 7.634], [3.07, 2.023, 9.099], [0.568, 9.525, 5.851], [5.368, 4.062, 13.422], [5.08, 4.434, 9.294], [0.926, 4.764, 14.636], [9.56, 9.828, 8.265], [7.092, 8.592, 9.942], [1.297, 8.131, 5.354], [8.514, 6.164, 10.11], [5.856, 0.243, 10.309], [8.597, 4.931, 5.654], [8.636, 7.944, 11.956], [7.582, 2.074, 9.685], [2.926, 1.469, 11.39], [0.085, 3.268, 6.266], [7.042, 5.766, 12.262], [5.095, 4.483, 10.917], [8.351, 9.051, 7.51], [9.152, 0.88, 8.095], [5.559, 10.349, 6.887], [3.931, 2.094, 12.475], [1.636, 5.937, 13.789], [2.138, 6.81, 7.53], [3.543, 0.778, 10.06], [9.62, 9.306, 9.797], [6.58, 2.066, 12.146], [2.202, 2.658, 10.438], [9.245, 4.48, 8.238], [2.243, 1.184, 7.92], [7.773, 6.522, 7.605], [8.452, 6.293, 11.697], [4.504, 8.148, 12.243], [9.147, 3.828, 6.729], [1.614, 5.299, 5.471], [5.371, 2.428, 13.192], [8.038, 7.598, 5.268], [1.598, 0.23, 5.518], [6.657, 4.666, 8.865], [1.607, 3.85, 6.276], [4.051, 5.562, 8.788], [10.165, 6.702, 6.634], [6.602, 9.758, 5.747], [7.032, 1.139, 10.908], [1.216, 6.734, 6.194], [1.921, 0.476, 12.102], [5.592, 8.961, 13.052], [5.611, 9.254, 9.706], [2.69, 1.112, 6.351], [5.515, 5.235, 12.285], [4.563, 6.514, 12.58], [8.368, 9.084, 10.809], [4.589, 8.388, 10.613], [2.041, 9.774, 13.184], [8.066, 5.465, 8.785], [4.376, 2.989, 8.817], [8.105, 0.043, 11.514], [8.619, 6.443, 6.232], [5.19, 9.317, 8.119], [2.451, 5.576, 8.542], [8.099, 9.102, 5.898], [6.299, 3.149, 21.59], [4.83, 6.65, 22.978], [3.534, 1.403, 23.353], [9.865, 6.261, 17.462], [5.976, 8.399, 23.403], [7.608, 3.009, 17.752], [7.607, 4.927, 19.573], [8.829, 3.151, 21.4], [7.652, 1.354, 19.751], [7.416, 4.899, 21.881], [2.165, 1.403, 21.878], [2.431, 1.355, 19.74], [10.167, 4.92, 19.556], [2.136, 6.675, 17.888], [2.166, 8.401, 21.876], [0.341, -0.332, 15.43], [0.727, 1.399, 23.404], [3.766, -0.253, 19.21], [9.843, 5.233, 15.077], [3.535, 8.404, 23.35], [3.533, 4.906, 23.352], [4.829, -0.35, 22.98], [8.98, 3.173, 19.255], [4.982, 1.458, 19.718], [3.8, 3.18, 19.332], [9.064, 0.411, 15.03], [2.351, 3.076, 17.924], [5.089, 3.132, 17.676], [8.901, 6.641, 19.31], [3.579, 6.651, 21.393], [7.685, 8.427, 19.778], [5.974, 4.899, 23.403], [2.57, 8.442, 19.688], [8.784, 4.902, 23.357], [7.343, 5.127, 16.091], [6.282, 1.466, 18.197], [1.049, 3.152, 21.591], [1.006, 8.269, 16.035], [1.05, 6.652, 21.59], [0.728, 8.401, 23.403], [10.08, 6.651, 22.983], [5.028, 8.422, 18.903], [10.295, 3.179, 17.661], [6.222, 4.832, 17.892], [0.704, 3.395, 13.876], [1.154, 8.5, 18.036], [4.828, 3.149, 22.981], [8.83, -0.349, 21.399], [10.26, -0.361, 17.621], [8.786, 1.403, 23.358], [8.831, 6.65, 21.399], [1.042, 1.447, 18.104], [2.436, 4.907, 19.694], [7.417, 1.402, 21.883], [4.965, 4.91, 19.574], [7.396, -0.408, 17.868], [10.105, 1.389, 19.515], [3.579, -0.348, 21.394], [6.301, -0.348, 21.591], [10.082, -0.35, 22.982], [1.051, -0.349, 21.587], [2.164, 4.903, 21.877], [3.763, 6.579, 19.166], [5.976, 1.4, 23.408], [7.417, 8.401, 21.88], [8.956, -0.399, 19.28], [6.303, 6.65, 21.59], [10.079, 3.15, 22.985], [8.785, 8.404, 23.356], [1.104, 4.791, 18.055], [3.577, 3.152, 21.397], [0.726, 4.902, 23.406], [1.689, 4.814, 16.063], [9.575, 2.6, 15.389], [8.521, 7.565, 15.204], [2.285, -0.302, 17.805], [7.422, 6.956, 17.797], [5.982, 8.592, 16.314], [3.551, 1.325, 15.806], [10.338, 7.325, 13.678], [4.696, 6.118, 17.38], [10.17, 8.289, 19.38], [6.954, 9.966, 14.437], [2.947, 6.731, 15.636], [1.017, 1.438, 16.065], [8.695, 6.16, 16.066], [1.13, 4.587, 11.641], [4.787, 0.311, 17.483], [6.47, 8.501, 17.849], [5.51, 1.577, 14.54], [2.484, -0.199, 14.635]]}, "run_times": ["melt and quench of 2 cells with the learned potential PET-MAD, 64 runs (163 atoms): 2,409 to 5,309 s each on 4 vCPUs (AMD EPYC, Intel Xeon).", "r²SCAN relaxation, 127 runs (163 atoms): 123 to 1,104 s each on 16 vCPUs (AMD EPYC, Intel Xeon).", "HSE06 single point, 4 runs (163 atoms): 705 to 958 s each on 16 vCPUs (AMD EPYC, Intel Xeon)."]}